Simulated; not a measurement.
{"formula": "BeSiAs2", "space_group": "I-42d", "property": "point defect", "of": {"defect": "interstitial Be"}, "method": {"name": "HSE06 supercell at one k-point, with the atoms held where r²SCAN left them after a search in PBEsol, and corrected for its size", "program": "VASP 6.6.1, with our DFT code for the band gap and the permittivities, and pydefect 0.10.1 for the correction", "known_error": "This sort of defect wasn't checked systematically, but donors' levels deeper than 0.1 eV were 0.3 eV from measured ones on average, and anion vacancies' 0.5 eV."}, "notes": ["Charges from +2 to −2 were calculated, in a supercell of 48 atoms whose images lie 10.0 Å apart. There, at one mean-value k-point, away from Γ, VASP relaxed eleven defect structures with PBEsol, and then, with r²SCAN, the best at each charge that the defect held. A relaxation stops, often at its first step in the second functional, once it is predicted to gain under 4 meV more in the first or 8 meV in the second, and that gain is counted. One that runs out of steps may have up to 50 meV left. The size correction (after Kumagai and Oba) uses a static permittivity of 10.5 to 10.8 by axis.", "Each charge's spin was chosen in PBEsol, at a k-point that splits degenerate levels, so a higher one may be the true one. Only its likeliest places were calculated, so a lower one may have been missed. Only the nearest neighbours are listed, so longer bonds may be left out.", "The remaining notes are on the crystal's structure and ground state.", "The gap in r²SCAN is typically 20 to 30% too narrow, by our tests."], "values": {"host_band_gap_eV": 1.66, "stable_charges": [2, 1, 0], "transition_levels": [{"charges": "+2/+1", "above_valence_band_eV": 0.78, "below_conduction_band_eV": 0.88}, {"charges": "+1/0", "above_valence_band_eV": 1.17, "below_conduction_band_eV": 0.49}]}, "structure": {"cell": {"a": 5.334, "c": 10.646}, "sites": [["Be", "4a", 0, 0, 0], ["Si", "4b", 0, 0, 0.5], ["As", "8d", 0.2331, 0.25, 0.125]], "relaxed_in": "r²SCAN", "starting_structure": "a calculated one from the Materials Project"}, "ground_state": {"method": "r²SCAN", "program": "our DFT code", "energy_above_hull_meV_per_atom": 0, "magnetic_order": "none"}, "notes_on_the_results": {"notes": ["VASP then ran HSE06 on four of the defect's structures and on the perfect cell, with the atoms held. Those are the states that were stable in r²SCAN or might become so, and the hybrid hasn't tested any other charge. The valence-band top is the perfect cell's highest level, moved by r²SCAN's step from its k-point to the true top, and the gap of 1.7 eV is HSE06's by our DFT code.", "As the Fermi level rises through the gap, the defect's charge goes from +2 to +1, then 0. (+2/+1) lies 0.78 eV above the valence-band top and 0.88 eV below the conduction-band bottom. (+1/0) lies 1.17 eV above the valence-band top and 0.49 eV below the conduction-band bottom. No negative state was found to be stable in the gap (though the crossing (0/−1) lies only 0.24 eV inside the conduction band).", "Counting from the valence-band top, the study from r²SCAN's energies, in the same gap, has (+2/+1) at 0.68 eV; (+1/0) at 1.14 eV.", "At a charge of +2, it has 4 As at 2.29 to 2.33 Å, 3 Be at 2.62 to 2.70 Å and 1 Si at 2.77 Å. At a charge of +1, with one unpaired electron and 45% of the atoms' spin on one Be, it has 2 Be at 2.12 to 2.33 Å, 3 As at 2.32 to 2.57 Å and 2 Si at 2.53 Å. At a charge of 0, it has 2 Be at 2.12 to 2.37 Å, 2 As at 2.31 to 2.44 Å and 2 Si at 2.35 to 2.38 Å."]}, "run_times": {"this_property": ["Our DFT code, r²SCAN single point (8 atoms, 75 k-points): 7 s on 4 vCPUs (AMD EPYC).", "Our DFT code, HSE06 single point with band energies (8 atoms, 5×5×5 k-mesh, bands at 2 k-points): 38 s on 16 vCPUs (AMD EPYC).", "Our DFT code, r²SCAN single point with band energies (8 atoms, 147 k-points, bands at 4 k-points): 8 s on 4 vCPUs (AMD EPYC).", "Our DFT code, r²SCAN DFPT Γ-point phonons, permittivity and Born charges with their ground state (8 atoms, 147 k-points, further k-points of its own for the field's response): 25 s on 16 vCPUs (AMD EPYC).", "pydefect, finite-size charge corrections, 16 runs: 2 to 3 s each on 4 vCPUs, summing to 38 s.", "Its runs, timed or not, include those on the perfect crystal, and the semilocal search for the defect's structures."]}}